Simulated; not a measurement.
{"formula": "LaYIr4", "space_group": "F-43m", "property": "optical response and colour of a metal", "method": {"name": "r²SCAN", "program": "dft", "known_error": "In our tests on 21 metals, its reflectance near 633 nm missed the measured one by 4 percentage points in the median, but by 19 to 28 in copper, TiN and AuAl₂, and in an earlier test by 38 in VN."}, "notes": ["The spectrum is that of independent particles, without local fields or spin–orbit coupling. The free electrons' damping isn't calculated, but taken as 0.1 eV. The transitions between bands are smeared by 0.1 eV, and their lifetimes, which would smooth peaks and dips, are left out.", "A reflectance is a flat surface's at normal incidence, and the colour is that of its mirror reflection in daylight. They and ε are means over polarisations. The film is free-standing and has that mean ε, and the sunlight is AM1.5G. The sphere is far smaller than the wavelength, and a value for a range is a mean over photon energy.", "r²SCAN misplaces the f levels of La, so the transitions from or to them are unreliable.", "The lowest plasmon is taken as the first energy at which ε₁ rises through zero with an ε₂ under 2, or under 5 if that zero is sharp. The strongest peak of energy loss can lie far higher. Over 8 eV ε₁ often grazes zero, so the plasmon can be many eV wide, and another zero could have counted. Its energy hasn't been tested against measurement."], "caution": "The crystal's structure or ground state is in some doubt; see the notes after the results.", "values": {"unscreened_plasma_energy_of_free_electrons_eV": 2.36, "lowest_plasmon_eV": 12.74, "interband_onset_eV": null, "reflectance_percent": {"450 nm": 59, "550 nm": 62, "633 nm": 70, "650 nm": 70}, "permittivity_at_633_nm": {"ε1": -15, "ε2": 35}, "interband_ε2": {"0.5 eV": 91, "0.75 eV": 74, "1 eV": 59, "1.25 eV": 58, "1.5 eV": 49, "2 eV": 32, "3 eV": 17, "5 eV": 7.5}, "plasmonic_quality_−ε1/ε2_at_633_nm": 0.42, "colour_CIELAB": {"L*": 84, "a*": 3, "b*": 5, "C*": 5}, "sunlight_absorbed_by_an_opaque_piece_percent": 34, "daylight_through_a_10_nm_film_percent": 16, "absorption_of_a_small_sphere_in_water_um2_per_um3": {"400 to 700 nm": 12, "700 to 1350 nm": 2.7}, "mean_interband_ε2_from_800_to_2500_nm": 64}, "structure": {"cell": {"a": 7.626}, "sites": [["La", "4a", 0, 0, 0], ["Y", "4c", 0.25, 0.25, 0.25], ["Ir", "16e", 0.6247, 0.6247, 0.6247]], "relaxed_in": "r²SCAN", "starting_structure": "a calculated one from the Alexandria database"}, "ground_state": {"method": "r²SCAN", "program": "dft", "energy_above_hull_meV_per_atom": 28, "magnetic_order": "none"}, "notes_on_the_results": {"notes": ["The mean ε₁ first rises through zero at 0.15 eV, but with an ε₂ of 251 that is too damped to count as a plasmon. The lowest zero that is sharp, or has little loss, is the plasmon at 12.74 eV.", "The mean ε₂ of the transitions between bands is already over 1 at 0.3 eV, the lowest energy that is looked at, so no onset is given. A clear window, in which it stays under 1 just above the plasmon, is looked for only where the plasmon lies under 5 eV.", "The absorption of a small sphere of it in water has no strong, clear peak between 0.5 and 5 eV, but rises to 69 μm² per μm³ by 5 eV. The sphere's plasmon needs ε₁ near −3.5 and a small ε₂.", "The remaining notes are on the crystal's structure and ground state.", "Spin–orbit coupling takes the ground state's density of states at the Fermi level from 0.40 to 0.68 per eV per atom. So large a change may come from a sharp peak, and is then unreliable."]}, "run_times": {"this_property": ["r²SCAN single point with independent-particle optics (6 atoms, 8×8×8 k-mesh, 116 bands, k·p interpolation between the k-points): 39 s on 4 vCPUs (AMD EPYC)."]}}